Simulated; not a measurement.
{"formula": "Zn4SeS3", "space_group": "P-43m", "property": "surface energy and band edges", "of": {"face": "(3 3 1)", "terminations": ["4 Zn, with SeS3 at 0.31 Å beneath it as cut", "SeS3, with 4 Zn at 0.31 Å beneath it as cut"]}, "method": {"name": "r²SCAN on a slab", "program": "dft"}, "notes": ["The cut breaks 6.9 Zn–S (2.34 Å) and 2.3 Zn–Se (2.42 Å) bonds per nm², for the two new faces together.", "The slab's two sides differ, so its energy and stress are their means, and any pair of numbers is in the order of the terminations.", "The slab is bare and stoichiometric. A learned potential (PET-OMat) chose its cut.", "The remaining notes are on the crystal's structure and ground state.", "The gap in r²SCAN is typically 20 to 30% too narrow, by our tests."], "caution": "Some of these results are doubtful; see the notes after them.", "values": {"mean_surface_energy_J_per_m2": null, "ionisation_energy_eV": null, "electron_affinity_eV": null}, "structure": {"cell": {"a": 5.459}, "sites": [["Zn", "4e", 0.2563, 0.2563, 0.2563], ["Se", "1a", 0, 0, 0], ["S", "3c", 0, 0.5, 0.5]], "relaxed_in": "r²SCAN", "starting_structure": "an ordered model of a disordered alloy, made by putting other elements into a structure from the Materials Project or the Crystallography Open Database and relaxing it with the learned potential PET-OMat", "slab": {"atoms": 104, "thickness_A": 16.3, "surface_cell": {"a": 7.72, "b": 17.26, "gamma": 77.1}}}, "ground_state": {"method": "r²SCAN", "program": "dft", "energy_above_hull_meV_per_atom": 8, "magnetic_order": "none"}, "notes_on_the_results": {"notes": ["As cut, the slab has an electric field inside, from a polar cut or from charge that passes between its sides, and it wasn't relaxed. Another termination of this face needn't have one. Such a field tilts a slab's levels, and makes its energy depend on its thickness. So its figures are unreliable, and none is given as a value."], "on_the_method": {"known_error": "None applies, since it gives no value."}}, "run_times": {"this_property": ["The learned potential PET-OMat, first guess at the structure, which DFT may not use (8 atoms): 9 s on 4 vCPUs (AMD EPYC).", "The learned potential PET-OMat, screening and relaxations of candidate slabs, 4 runs (at most 128 atoms): from 38 s (1 face) to 2.2 min (9 faces) on 16 vCPUs, summing to 4.7 min.", "r²SCAN single point, 11 runs: from 11 s (32 atoms, 16 k-points, cell with vacuum) to 6.7 min (104 atoms, 28 k-points, cell with vacuum) on 16 vCPUs (AMD EPYC), summing to 23 min.", "r²SCAN single point, 9 runs: from 7 s (8 atoms, 80 k-points) to 87 s (8 atoms, 1,260 k-points) on 4 vCPUs (AMD EPYC), summing to 4.2 min.", "r²SCAN relaxation in a fixed cell, 4 runs (9 k-points, cell with vacuum, 4 steps): from 11 s (32 atoms) to 22 s (40 atoms) on 16 vCPUs (AMD EPYC), summing to 65 s.", "r²SCAN single point with band energies, 2 runs (cell with vacuum): 35 s (32 atoms, 16 k-points, bands at 24 k-points) and 37 s (40 atoms, 12 k-points, bands at 22 k-points) on 16 vCPUs (AMD EPYC).", "r²SCAN single point with band energies (8 atoms, 54 k-points, bands at 1 k-point): 7 s on 4 vCPUs (AMD EPYC).", "HSE06 single point with band energies (8 atoms, 54 k-points, bands at 1 k-point): 13 s on 16 vCPUs (AMD EPYC).", "HSE06 single point, 2 runs (24 atoms, cell with vacuum): 3.0 min (6 k-points) and 3.5 min (9 k-points) on 16 vCPUs (AMD EPYC).", "Together these used 10 vCPU-hours.", "These runs were for 5 cuts of its faces together."]}}